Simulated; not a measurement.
{"formula": "CsBa2SnS4Cl", "space_group": "P2_1/c", "property": "Bader charges", "method": {"name": "r²SCAN+rVV10, with Bader's analysis of the density", "program": "our DFT code", "known_error": "In our tests on over 100 crystals, our DFT code's and VASP's mean charges of an element differed by 0.01 e in the median, and by about 0.3 e at most, in perchlorates, where our DFT code's match a calculation with all the electrons."}, "notes": ["A Bader charge is not an oxidation state: in a salt it's usually smaller, and in an alloy it also counts how the atoms share the space.", "Our own script averages the atoms' charges, and gives any maximum of the density on a bond between two like atoms of a non-metal or metalloid to those atoms.", "The values leave out spin–orbit coupling.", "The remaining notes are on the crystal's structure and ground state.", "The gap in r²SCAN+rVV10 is typically 20 to 30% too narrow, by our tests."], "values": {"mean_charges_e": {"Cs": 0.81, "Ba": 1.54, "Sn": 1.56, "S": -1.15, "Cl": -0.84}, "mean_basin_volumes_Å3": {"Cs": 37.5, "Ba": 26.9, "Sn": 17.1, "S": 33.3, "Cl": 34.4}}, "structure": {"cell": {"a": 9.986, "b": 8.824, "c": 12.534, "beta": 90.74}, "sites": [["Cs", "4e", 0.0214, 0.0844, 0.328], ["Ba", "4e", 0.2473, 0.6032, 0.4769], ["Ba", "4e", 0.4798, 0.0936, 0.3219], ["Sn", "4e", 0.2576, 0.1883, 0.5995], ["S", "4e", 0.06, 0.1746, 0.0582], ["S", "4e", 0.2809, 0.1279, 0.7852], ["S", "4e", 0.2828, 0.5387, 0.9991], ["S", "4e", 0.4466, 0.1585, 0.0619], ["Cl", "4e", 0.2832, 0.6713, 0.7262]], "relaxed_in": "r²SCAN+rVV10", "starting_structure": "a measured one from the Crystallography Open Database"}, "ground_state": {"method": "r²SCAN+rVV10", "program": "our DFT code", "energy_above_hull_meV_per_atom": 0, "magnetic_order": "none"}, "run_times": {"this_property": ["Our DFT code, r²SCAN+rVV10 single point with Bader charges (36 atoms, 36 k-points): 40 s on 16 vCPUs (AMD EPYC)."]}}